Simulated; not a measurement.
{"material": "amorphous SiO₂/largely crystalline HfO₂ with an oxide layer of 75% Nb and 25% Al", "family": "dipole layers between amorphous silica and largely crystalline hafnia", "design": {"dopant": "Nb", "codopant": "Al", "share": 25}, "added_cations_1e14_per_cm2": {"Al": 1.81, "Nb": 5.44}, "method": "Learned potentials made this structure. NEP89 quenched the two films, and PET-MAD relaxed them, and then, with every mass set to 25 u, melted the middle of the stack at 5000 K, held it at 3200 K for 4.5 ps, cooled it to 1400 K in 9 ps and then to 100 K, and relaxed it. r²SCAN at 500 eV (PAW, Γ point, dipole correction) then relaxed it for up to 12 steps, towards 0.12 eV/Å. Atoms tagged 0 stayed where the potentials put them, and those tagged 2 moved as one body. The undoped stacks' and crystalline oxides' values were calculated beforehand in the DFT code, with the same PAW files. A threshold shift is the vacuum step of a blank, which is the same stack with a layer of HfO₂, less this stack's.", "check_against_measurements": "This method missed its check: for six elements, differences between mean shifts were 0.32 V off, where 0.25 was allowed and predicting no change gives 0.44. That supports a large change's direction, and not its size. The other quantities are unchecked. Measured with Al alone, in other stacks: +40 mV for each 10¹⁴/cm² (Suarez-Segovia et al., IEEE Electron Device Letters), and +0.12 V for 0.56 nm of its oxide (Zheng et al., IEEE Transactions on Electron Devices, 2022). No measured shift was compared for Nb.", "limits": "There is no silicon channel, gate metal or fixed charge, and the layer was put at the interface by hand. The potentials have no explicit long-range electrostatics. PET-MAD's energies favour large dipoles more than r²SCAN's do, so it probably exaggerates differences between layers. The slab's free faces can set its gap. The melt's height is fixed by an assumed volume for each oxide, which the added thickness mostly repeats.", "note": "This is one small glass. Its step scatters from glass to glass by 0.6 to 1.2 V, depending on the layer, so only the mean of many is a prediction. A state's shares are as the DFT code divides it among the atoms, and another division would give other shares.", "zero_of_the_shifts": "The blank only adds HfO₂ to HfO₂, which should shift nothing, yet its vacuum step lies 0.26 ± 0.05 V from that of the stack with no layer, for an unknown cause. So the zero of these shifts is unsure by about that much, and those from the blank were mostly more negative than the measured ones. This layer's mean shift is negative from the blank and positive from the stack with no layer, so the calculation doesn't show which way it moves a threshold.", "threshold_shift_of_all_cells_V": {"mean": -0.023, "standard_error": 0.067, "cells": 127, "mean_from_the_stack_with_no_layer": 0.238}, "r2SCAN": {"vacuum_step_hafnia_less_silica_eV": -1.689, "slab_gap_eV": 3.221, "highest_filled_state_shares": {"Si": 0.0, "O": 0.95, "Hf": 0.01, "Al": 0.0, "Nb": 0.03}, "lowest_empty_state_shares": {"Si": 0.0, "O": 0.35, "Hf": 0.07, "Al": 0.0, "Nb": 0.57}, "threshold_shift_V": 0.161, "largest_force_left_eV_per_angstrom": 0.08, "dopants": {"Al": {"effective_coordination_number": 4.42, "oxygen_bond_angstrom": 1.79, "share_of_its_oxygens_on_Si": 0.11, "share_of_its_oxygens_on_Hf": 0.56}, "Nb": {"effective_coordination_number": 4.49, "oxygen_bond_angstrom": 1.902, "share_of_its_oxygens_on_Si": 0.14, "share_of_its_oxygens_on_Hf": 0.68}}, "Si_O_Si_bridges": 45, "oxygens_on_one_Si": 6, "O_O_bonds": 0}, "structure_from_the_learned_potentials": {"cell_angstrom": [10.5, 10.5, 30.0], "elements": "Si O O O O O O O O O Si O Si O O Si Si Si O O O O Si O O O O O Si O O Si O O O Si Si O O O O O O O O Si O Si O O Si Si Si O Si Si Si Si O O Si O O Si O O O Si O O Si O O O Hf Hf Hf O O Hf Hf O O O O Hf O O O Hf O O Hf O O O Hf O O Hf Hf Hf O Hf O O O O Hf O Hf O O O Hf Hf O O O O Hf O Hf O Hf O O O O Hf O O O O O O O Hf O O O O Hf Hf O Al O O O O O O O O Nb Nb O Nb Nb O O Nb O Al O O Nb O O O", "tags": "10111111100010110000100100100100111111000100100010111111100011001100011121121111111122221112121212122121122122222111212221212212122211211121122211111111111111111111111111", "positions_angstrom": [[6.606, 4.052, 11.64], [1.604, 3.578, 8.829], [9.124, 1.607, 9.736], [3.035, 3.431, 11.122], [7.374, 5.421, 12.189], [8.135, 9.69, 10.039], [7.902, 1.869, 14.104], [5.959, 4.604, 10.246], [5.568, 9.402, 10.674], [5.848, 6.997, 9.192], [1.526, 3.075, 7.296], [8.261, 9.441, 5.564], [8.033, 1.537, 12.57], [1.726, 1.472, 7.23], [0.599, 2.683, 11.072], [0.765, 6.721, 11.298], [8.939, 3.014, 6.211], [4.393, 4.19, 7.238], [9.164, 0.213, 7.688], [5.529, 4.785, 6.179], [4.432, 1.307, 10.455], [5.599, 0.946, 6.393], [9.341, 0.075, 6.07], [9.951, 6.891, 18.143], [7.541, 5.536, 7.749], [2.897, 3.779, 6.632], [9.002, 6.35, 15.429], [0.413, 10.182, 5.808], [8.28, 0.438, 9.008], [1.917, 6.974, 12.41], [4.138, 5.215, 8.47], [7.196, 8.347, 6.197], [1.073, 5.26, 10.674], [7.483, 8.084, 12.002], [0.643, 0.077, 10.333], [10.274, 1.333, 10.845], [1.47, 9.345, 9.696], [9.906, 4.154, 18.441], [1.435, 9.415, 8.048], [3.192, 10.084, 6.16], [8.231, 4.339, 5.507], [9.534, 1.017, 12.241], [5.116, 2.912, 7.933], [6.744, 0.899, 8.723], [8.338, 6.651, 9.96], [7.1, 5.345, 6.189], [7.702, 2.66, 7.234], [7.386, 6.855, 8.693], [2.966, 9.536, 10.317], [7.171, 6.848, 5.509], [1.6, 3.758, 10.425], [4.947, 5.778, 9.744], [4.106, 2.332, 11.701], [7.72, 2.875, 11.669], [4.389, 10.25, 9.978], [8.236, 6.687, 11.587], [7.067, 9.474, 11.26], [1.708, 10.411, 6.792], [7.702, 8.119, 7.726], [9.097, 1.572, 5.419], [4.92, 5.744, 14.726], [4.176, 5.878, 13.317], [4.488, 10.1, 8.389], [6.295, 1.896, 7.531], [0.869, 7.912, 10.177], [1.068, 5.939, 16.162], [5.653, 8.899, 6.214], [4.717, 10.113, 6.78], [10.487, 3.394, 6.722], [5.325, 3.256, 12.284], [3.535, 6.976, 12.309], [3.968, 6.436, 10.838], [4.628, 6.028, 24.581], [3.936, 9.372, 20.925], [5.692, 3.41, 16.604], [6.067, 9.531, 23.054], [8.624, 9.795, 17.737], [2.84, 0.383, 16.987], [6.52, 9.604, 21.008], [0.36, 0.839, 20.104], [10.467, 7.74, 19.94], [3.769, 5.639, 15.885], [5.877, 2.303, 20.919], [6.148, 6.055, 21.001], [2.187, 6.03, 24.53], [0.817, 2.53, 23.049], [9.879, 9.53, 24.581], [4.952, 0.781, 22.763], [1.88, 7.914, 19.199], [5.181, 10.181, 17.191], [3.676, 1.323, 12.893], [10.201, 7.78, 22.766], [9.978, 2.725, 17.054], [4.953, 7.779, 22.768], [3.652, 2.96, 16.513], [10.203, 4.281, 22.765], [2.887, 2.077, 18.171], [2.187, 2.531, 24.522], [3.633, 5.654, 20.298], [8.733, 4.279, 24.158], [6.07, 2.53, 23.059], [7.18, 0.874, 20.281], [9.879, 6.03, 24.581], [3.784, 7.733, 19.878], [0.802, 1.854, 18.245], [4.952, 4.279, 22.767], [2.228, 0.778, 22.567], [0.814, 6.021, 20.848], [0.818, 6.031, 23.055], [2.187, 9.534, 24.528], [3.48, 4.278, 24.155], [7.438, 2.533, 24.537], [7.48, 4.276, 22.574], [4.606, 1.011, 18.84], [5.318, 4.281, 20.216], [1.954, 4.409, 20.407], [7.48, 0.786, 22.574], [0.875, 2.646, 20.925], [7.479, 7.78, 22.573], [4.628, 9.529, 24.578], [3.481, 0.778, 24.152], [6.914, 0.215, 18.443], [6.067, 6.029, 23.057], [3.466, 2.928, 20.203], [3.482, 7.778, 24.156], [7.437, 9.534, 24.528], [5.771, 7.773, 19.288], [2.23, 4.282, 22.568], [2.295, 0.46, 19.589], [8.732, 7.78, 24.157], [9.881, 2.529, 24.578], [10.201, 0.78, 22.763], [8.516, 8.75, 19.572], [7.89, 3.198, 16.655], [4.628, 2.528, 24.581], [5.155, 4.19, 18.313], [0.402, 9.504, 20.989], [3.866, 0.809, 20.752], [7.438, 6.031, 24.53], [1.936, 9.897, 14.108], [0.128, 9.754, 18.451], [2.23, 7.78, 22.572], [0.817, 9.53, 23.053], [8.733, 0.78, 24.157], [6.002, 1.427, 16.249], [10.362, 7.223, 16.378], [4.051, 8.439, 12.749], [4.609, 9.839, 15.293], [9.058, 0.907, 16.563], [1.257, 8.422, 16.386], [6.806, 8.902, 16.85], [3.855, 8.766, 18.041], [9.096, 8.549, 16.243], [0.931, 3.31, 15.86], [7.121, 7.766, 20.501], [1.95, 9.376, 17.717], [8.969, 1.236, 19.668], [8.526, 5.297, 18.815], [7.503, 7.206, 16.048], [2.145, 4.232, 18.306], [7.278, 6.054, 17.526], [3.591, 10.05, 13.733], [5.788, 4.401, 14.928], [7.674, 1.659, 15.748], [5.994, 6.968, 14.932], [8.698, 6.447, 20.349], [2.224, 4.61, 16.446], [7.053, 0.271, 12.23], [7.358, 4.16, 19.606], [9.801, 6.701, 12.023]]}, "structure_after_r2SCAN": {"cell_angstrom": [10.5, 10.5, 30.0], "elements": "Si O O O O O O O O O Si O Si O O Si Si Si O O O O Si O O O O O Si O O Si O O O Si Si O O O O O O O O Si O Si O O Si Si Si O Si Si Si Si O O Si O O Si O O O Si O O Si O O O Hf Hf Hf O O Hf Hf O O O O Hf O O O Hf O O Hf O O O Hf O O Hf Hf Hf O Hf O O O O Hf O Hf O O O Hf Hf O O O O Hf O Hf O Hf O O O O Hf O O O O O O O Hf O O O O Hf Hf O Al O O O O O O O O Nb Nb O Nb Nb O O Nb O Al O O Nb O O O", "tags": "10111111100010110000100100100100111111000100100010111111100011001100011121121111111122221112121212122121122122222111212221212212122211211121122211111111111111111111111111", "positions_angstrom": [[6.562, 4.067, 11.671], [1.604, 3.578, 8.829], [9.105, 1.605, 9.762], [3.023, 3.454, 11.119], [7.356, 5.43, 12.206], [8.118, 9.695, 10.048], [7.777, 1.899, 14.166], [5.903, 4.622, 10.288], [5.544, 9.411, 10.691], [5.848, 6.997, 9.192], [1.526, 3.075, 7.296], [8.261, 9.441, 5.564], [7.983, 1.556, 12.627], [1.726, 1.472, 7.23], [0.612, 2.647, 11.073], [0.743, 6.717, 11.296], [8.939, 3.014, 6.211], [4.393, 4.19, 7.238], [9.164, 0.213, 7.688], [5.529, 4.785, 6.179], [4.414, 1.308, 10.487], [5.599, 0.946, 6.393], [9.341, 0.075, 6.07], [9.732, 7.173, 18.42], [7.541, 5.536, 7.749], [2.897, 3.779, 6.632], [8.755, 6.65, 15.695], [0.413, 10.182, 5.808], [8.28, 0.438, 9.008], [1.892, 6.986, 12.408], [4.138, 5.215, 8.47], [7.196, 8.347, 6.197], [1.035, 5.244, 10.691], [7.459, 8.088, 11.999], [0.579, 0.037, 10.368], [10.242, 1.321, 10.881], [1.443, 9.341, 9.695], [9.597, 4.447, 18.622], [1.435, 9.415, 8.048], [3.192, 10.084, 6.16], [8.231, 4.339, 5.507], [9.5, 1.072, 12.296], [5.116, 2.912, 7.933], [6.744, 0.899, 8.723], [8.328, 6.645, 9.968], [7.1, 5.345, 6.189], [7.702, 2.66, 7.234], [7.386, 6.855, 8.693], [2.936, 9.555, 10.309], [7.171, 6.848, 5.509], [1.582, 3.751, 10.426], [4.918, 5.806, 9.752], [4.07, 2.347, 11.716], [7.672, 2.882, 11.706], [4.37, 10.256, 9.981], [8.217, 6.694, 11.592], [7.046, 9.486, 11.266], [1.708, 10.411, 6.792], [7.702, 8.119, 7.726], [9.097, 1.572, 5.419], [4.74, 5.963, 14.826], [4.199, 6.01, 13.323], [4.488, 10.1, 8.389], [6.295, 1.896, 7.531], [0.861, 7.894, 10.163], [0.825, 6.254, 16.437], [5.653, 8.899, 6.214], [4.717, 10.113, 6.78], [10.487, 3.394, 6.722], [5.285, 3.268, 12.327], [3.507, 7.07, 12.308], [3.956, 6.521, 10.838], [4.311, 6.399, 24.788], [3.654, 9.742, 21.137], [5.442, 3.653, 16.798], [5.75, 9.902, 23.261], [8.331, 10.147, 17.948], [2.572, 0.714, 17.177], [6.247, 9.97, 21.214], [0.066, 1.204, 20.289], [10.19, 8.092, 20.182], [3.47, 5.914, 15.855], [5.55, 2.66, 21.13], [5.842, 6.416, 21.199], [1.869, 6.401, 24.736], [0.499, 2.901, 23.256], [9.561, 9.901, 24.787], [4.635, 1.152, 22.97], [1.6, 8.303, 19.438], [4.9, 10.488, 17.353], [3.58, 1.37, 12.916], [9.884, 8.151, 22.973], [9.699, 3.054, 17.199], [4.636, 8.15, 22.974], [3.4, 3.276, 16.701], [9.885, 4.652, 22.972], [2.598, 2.418, 18.358], [1.869, 2.901, 24.729], [3.336, 6.01, 20.473], [8.415, 4.649, 24.365], [5.752, 2.901, 23.266], [6.862, 1.242, 20.467], [9.561, 6.4, 24.787], [3.503, 8.101, 20.089], [0.504, 2.185, 18.42], [4.635, 4.65, 22.973], [1.911, 1.148, 22.774], [0.519, 6.369, 21.064], [0.5, 6.402, 23.261], [1.869, 9.904, 24.734], [3.163, 4.648, 24.362], [7.12, 2.904, 24.743], [7.163, 4.646, 22.78], [4.325, 1.379, 19.03], [5.022, 4.637, 20.396], [1.658, 4.766, 20.573], [7.163, 1.156, 22.781], [0.566, 3.015, 21.117], [7.162, 8.15, 22.78], [4.31, 9.9, 24.785], [3.163, 1.149, 24.359], [6.603, 0.529, 18.653], [5.749, 6.4, 23.263], [3.165, 3.294, 20.404], [3.164, 8.149, 24.363], [7.12, 9.904, 24.734], [5.493, 8.16, 19.499], [1.913, 4.652, 22.775], [2.007, 0.829, 19.788], [8.414, 8.15, 24.364], [9.563, 2.899, 24.785], [9.884, 1.15, 22.969], [8.243, 9.07, 19.758], [7.642, 3.492, 16.713], [4.31, 2.898, 24.788], [4.909, 4.503, 18.493], [0.103, 9.878, 21.199], [3.577, 1.18, 20.948], [7.12, 6.402, 24.736], [1.793, 9.973, 14.157], [-0.159, 10.114, 18.663], [1.912, 8.15, 22.779], [0.5, 9.901, 23.26], [8.415, 1.15, 24.364], [5.779, 1.689, 16.377], [10.107, 7.523, 16.658], [3.946, 8.551, 12.804], [4.354, 10.063, 15.463], [8.778, 1.224, 16.75], [0.989, 8.743, 16.619], [6.539, 9.233, 17.021], [3.57, 9.104, 18.251], [8.834, 8.832, 16.537], [0.672, 3.621, 16.019], [6.839, 8.122, 20.712], [1.662, 9.729, 17.933], [8.661, 1.546, 19.876], [8.267, 5.626, 19.079], [7.25, 7.517, 16.281], [1.88, 4.552, 18.465], [7.043, 6.424, 17.81], [3.45, 10.14, 13.815], [5.576, 4.621, 15.127], [7.439, 1.937, 15.809], [5.764, 7.203, 15.143], [8.408, 6.793, 20.609], [1.977, 4.905, 16.575], [7.045, 0.265, 12.265], [7.08, 4.471, 19.821], [9.783, 6.711, 12.032]]}, "run_times": ["melt and quench of 2 cells with the learned potential PET-MAD, 64 runs (170 atoms): 2,141 to 6,332 s each on 4 vCPUs (AMD EPYC, Intel Xeon).", "r²SCAN relaxation, 128 runs (170 atoms): 119 to 1,205 s each on 16 vCPUs (AMD EPYC, Intel Xeon).", "HSE06 single point, 4 runs (170 atoms): 407 to 812 s each on 16 vCPUs (AMD EPYC)."]}